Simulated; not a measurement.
{"case": "In in place of Si at the interface of ZrSi(001) on Si(111)", "method": "The results below are calculated by density functional theory, and not measured. Each follows the name of its functional. The learned potential PET-MAD relaxed 183 starting structures. From its lowest and displacements of the best, r²SCAN in our DFT code (PAW, 500 eV, Gaussian smearing of 0.1 eV) relaxed 20 to 0.02 eV/Å on a shifted 3×3 k-mesh, and gave the listed sites' values on 6×6. The slab has a dipole correction. Its two ends are held, at the distance that PET-MAD's relaxation or else the clean cell gave, unless r²SCAN's stress across it was over 0.3 GPa and so reset that. HSE06, also in our DFT code, ran on the whole cell at r²SCAN's structures. Its value is its difference from r²SCAN on 4×4, added to r²SCAN's. Taking that on 3×3 instead moves the energies and shifts that are given by up to 0.07 eV. Band edges are the bulk crystal's in the same functional, placed in the cell by the potential at its atoms. For the lower density, only each region's lowest site, and any undistorted rival of a distorted one, were relaxed again by r²SCAN in a wider cell, with spin where they had it and values on 3×3. The meshes leave a change of under about 0.03 eV between the densities unresolved. A site has spin only where a moment is given. Nothing has spin–orbit coupling.", "check_against_measurements": "This method failed its check against measurements: r²SCAN missed 14 segregation and partition energies at silicides and germanides by 0.46 eV (root mean square), against 0.28 eV for guessing zero, though nearly all of those rest on one study each and about half weren't at equilibrium. Its shifts at the lowest site missed 22 measured changes in the effective barrier, mostly at unknown densities of dopant, by 0.26 eV, against 0.29 eV for guessing no change, and had the right sign for only 11 of the 15 that were 0.1 eV or more. No measurement tested the segregation energy from the semiconductor's interior, which site is lowest, the barriers themselves, or any value in HSE06 or at the lower density.", "numerical_checks": "In 24 cases at contacts, r²SCAN single points in VASP came within 0.08 eV of our DFT code's for one segregation energy each and any shift, and a finer k-mesh moved those by up to 0.04 eV. A longer search found no lower site for that energy but for a form of Se in Si that only a dense sheet can take. A slab thinner by a fifth moved four dopants' energies at one contact by up to 0.07 eV from the semiconductor's interior and 0.13 eV from the metal's.", "limits": "This is one ordered interface at 0 K, with one dopant atom in each cell. It has no steps, dislocations, vacancies, clusters or second phases, which can dominate a real sample, and nothing tests whether so much of the dopant would dissolve.", "interface": "Calculated figures here are r²SCAN's, unless another method is named. ZrSi (FeB type, space group Pnma, with a = 7.01, b = 3.79 and c = 5.32 Å before straining) is laid with its (001) face on Si(111), and its [0 1 0] direction along the semiconductor's [1 0 −1]. The semiconductor has r²SCAN's own lattice, and the contact is strained to fit it, by +1.5% along that direction and −4.8% across it. That leaves it under a mean compression of 3.9 GPa, which a relaxed film lacks. That stress raises a dopant's energy inside the contact by about 0.12 eV for each 5 Å³ that it adds, and does the opposite for one that shrinks the crystal. This orientation was picked because it fits a small cell, and needn't be the one in which a real film grows. The Si ends in a plane of 4 Si. The next plane has 2 Zr and 2 Si, and the one over it 2 Zr and 2 Si. The bonds from the semiconductor to the contact, up to 1.2 times the sum of the covalent radii, are 10 Si–Zr of 2.77 to 2.98 Å and 2 Si–Si of 2.37 Å. The slab has 29 Å of the semiconductor under 15 Å of the contact. The contact's far face is held on the strained crystal's sites, and is bare. Hydrogen closes every bond of the semiconductor's far face. The learned potential PET-MAD searched over where each crystal ends and how the two lie, with single atoms of Zr and Si added or removed, and r²SCAN relaxed 3 of its lowest structures. The lowest of those was taken. Short anneals with that potential then found no lower arrangement of the same atoms. The search may have missed a lower structure, and kept only abrupt ones, so any mixing or further reaction of the two crystals is left out. The structure wasn't compared with a measured one.", "definitions": "The segregation energy is that of the cell with In on the lowest site found at the interface, less that with it on the lowest found in one side's interior, both in place of Si. It is negative where the dopant prefers the interface, which reaches from about 4.4 Å under the boundary to 4.2 Å over it. The boundary is the height at which Si, below, meets ZrSi. The energies in sites count from that lowest site at the interface. Every cell is neutral and has one dopant, so in an interior too the dopants form a sheet. Its carriers can pass to the other side, 1 to 2 nm away, so that reference isn't a bulk crystal's at a set Fermi level. The shift is the doped cell's barrier for electrons less the clean cell's, from the electrostatic potential at the deep atoms of each side, so that it includes any band bending in the first 1 to 2 nm. The barrier for holes changes by as much the other way. A barrier lies between the Fermi level and a band edge of bulk Si, and is negative where the Fermi level is in that band. In was also tried in place of Zr or as an interstitial, with DFT only where the potential put that near the lowest. Sites that replace different atoms are compared at the chemical potentials that the crystals Si and ZrSi set.", "warnings": ["Some of these results are doubtful; see the notes after them."], "dopant_density_in_1e14_per_cm2": 1.95, "segregation_energy_eV": {"from the interior of Si": {"r2SCAN": -0.92, "HSE06": -1.08}, "from the interior of ZrSi": {"r2SCAN": -1.47, "HSE06": -1.54}}, "electron_barrier_shift_eV": {"r2SCAN": 0.33, "HSE06": 0.39}, "lowest_site_at_the_interface": {"relaxed_in": "r2SCAN", "place": "the second atomic layer of Si", "sort": "in place of Si", "height_over_the_boundary_A": -2.0, "neighbours": "4 Si at 2.49 to 2.61 Å and 1 Zr at 2.92 Å", "replaces_atom": 71}, "partition_energy_eV": {"inside ZrSi less inside Si": {"r2SCAN": 0.55, "HSE06": 0.46}}, "barriers_eV": {"r2SCAN": {"clean": {"for electrons": 0.17, "for holes": 0.61}, "doped": {"for electrons": 0.5, "for holes": 0.28}}, "HSE06": {"clean": {"for electrons": 0.29, "for holes": 0.86}, "doped": {"for electrons": 0.68, "for holes": 0.47}}}, "at_a_lower_density_in_r2SCAN": {"dopant_density_in_1e14_per_cm2": 0.49, "segregation_energy_eV": {"from the interior of Si": -0.95, "from the interior of ZrSi": -1.61}, "electron_barrier_shift_eV": 0.09, "neighbours_at_the_interface": "4 Si at 2.48 to 2.63 Å and 1 Zr at 2.90 Å"}, "sites": [{"relaxed_in": "r2SCAN", "place": "the interior of Si", "sort": "in place of Si", "height_over_the_boundary_A": -14.5, "neighbours": "4 Si at 2.51 to 2.53 Å", "replaces_atom": 36, "counts_as_the_interface": false, "energy_eV": {"r2SCAN": 0.92, "HSE06": 1.08}, "raises_the_upper_ends_levels_against_the_lowers_by_eV": {"r2SCAN": -0.6}}, {"relaxed_in": "r2SCAN", "place": "the sixth atomic layer of Si", "sort": "in place of Si", "height_over_the_boundary_A": -8.2, "neighbours": "4 Si at 2.50 to 2.53 Å", "replaces_atom": 40, "counts_as_the_interface": false, "energy_eV": {"r2SCAN": 0.87}, "raises_the_upper_ends_levels_against_the_lowers_by_eV": {"r2SCAN": -0.56}}, {"relaxed_in": "r2SCAN", "place": "the third atomic layer of Si", "sort": "in place of Si", "height_over_the_boundary_A": -4.2, "neighbours": "4 Si at 2.47 to 2.54 Å", "replaces_atom": 70, "counts_as_the_interface": true, "energy_eV": {"r2SCAN": 0.58, "HSE06": 0.67}, "electron_barrier_shift_eV": {"r2SCAN": 0.36, "HSE06": 0.53}}, {"relaxed_in": "r2SCAN", "place": "the second atomic layer of Si", "sort": "in place of Si", "height_over_the_boundary_A": -2.0, "neighbours": "4 Si at 2.49 to 2.61 Å and 1 Zr at 2.92 Å", "replaces_atom": 71, "counts_as_the_interface": true, "energy_eV": {"r2SCAN": 0.0, "HSE06": 0.0}, "electron_barrier_shift_eV": {"r2SCAN": 0.33, "HSE06": 0.39}}, {"relaxed_in": "r2SCAN", "place": "the second atomic layer of Si", "sort": "in place of Si", "height_over_the_boundary_A": -1.9, "neighbours": "4 Si at 2.51 to 2.61 Å", "replaces_atom": 75, "counts_as_the_interface": true, "energy_eV": {"r2SCAN": 0.43}, "electron_barrier_shift_eV": {"r2SCAN": 0.27}}, {"relaxed_in": "r2SCAN", "place": "the first atomic layer of Si", "sort": "in place of Si", "height_over_the_boundary_A": -1.4, "neighbours": "4 Si at 2.51 to 2.61 Å and 2 Zr at 3.13 Å", "replaces_atom": 72, "counts_as_the_interface": true, "energy_eV": {"r2SCAN": 0.31}, "electron_barrier_shift_eV": {"r2SCAN": 0.25}}, {"relaxed_in": "r2SCAN", "place": "the first atomic layer of Si", "sort": "in place of Si", "height_over_the_boundary_A": -0.6, "neighbours": "3 Si at 2.55 to 2.64 Å and 2 Zr at 3.01 to 3.06 Å", "replaces_atom": 76, "counts_as_the_interface": true, "energy_eV": {"r2SCAN": 0.2}, "electron_barrier_shift_eV": {"r2SCAN": 0.17}}, {"relaxed_in": "r2SCAN", "place": "the interior of ZrSi", "sort": "in place of Si", "height_over_the_boundary_A": 10.1, "neighbours": "2 Si at 2.60 Å and 7 Zr at 2.80 to 2.99 Å", "replaces_atom": 110, "counts_as_the_interface": false, "energy_eV": {"r2SCAN": 1.47, "HSE06": 1.54}}], "change_in_an_electrons_potential_energy": {"about": "In r²SCAN, with the dopant on that lowest site: the median over the other atoms in slices of 4 Å, against the deep atoms of Si.", "height_over_the_boundary_A": [-30, -27, -23, -18, -14, -10, -5, -1, 2, 6, 10, 14], "eV": [0.0, 0.0, 0.0, 0.0, 0.0, -0.01, -0.02, -0.06, -0.27, -0.31, -0.33, -0.33]}, "structures": {"about": "Cartesian positions in Å, both relaxed in r²SCAN. The doped one has the lowest site at the interface, and began from PET-MAD's relaxed structure. Atoms count from 1.", "cell": [[7.6993, 0.0, 0.0], [-3.8496, 6.6678, 0.0], [0.0, 0.0, 60.1854]], "boundary_z": 38.07, "held_atoms": [1, 2, 8, 9, 15, 16, 22, 23, 29, 30, 31, 32, 112, 113, 115, 118, 126, 127, 129, 132], "clean": ["Si -1.916 3.331 7.995", "Si 0.009 4.442 8.755", "Si 0.009 4.442 11.110", "Si 1.934 5.553 11.897", "Si 1.934 5.553 14.253", "Si -3.841 6.664 15.040", "Si -3.841 6.664 17.397", "Si -3.841 6.665 7.995", "Si 1.933 1.108 8.755", "Si 1.934 1.108 11.110", "Si 3.859 2.219 11.897", "Si 3.859 2.219 14.254", "Si -1.916 3.331 15.040", "Si -1.916 3.331 17.398", "Si 1.933 3.331 7.995", "Si 3.858 4.442 8.755", "Si 3.859 4.442 11.110", "Si -1.916 5.553 11.896", "Si -1.916 5.553 14.253", "Si 0.009 6.664 15.040", "Si 0.009 6.664 17.397", "Si 0.009 6.665 7.995", "Si 5.783 1.108 8.755", "Si 5.784 1.108 11.110", "Si 0.009 2.219 11.897", "Si 0.009 2.219 14.254", "Si 1.933 3.331 15.040", "Si 1.934 3.331 17.398", "H -1.916 3.331 6.500", "H -3.841 6.665 6.500", "H 1.933 3.331 6.500", "H 0.009 6.665 6.500", "Si 1.933 1.108 18.183", "Si 1.933 1.108 20.540", "Si 3.858 2.219 21.327", "Si 3.858 2.218 23.684", "Si -1.917 3.331 24.468", "Si -1.916 3.331 26.824", "Si 0.008 4.439 27.613", "Si 0.009 4.434 29.971", "Si 1.933 5.557 30.737", "Si 0.008 4.442 18.184", "Si 0.009 4.442 20.542", "Si 1.933 5.554 21.328", "Si 1.933 5.554 23.686", "Si -3.842 6.665 24.474", "Si -3.841 6.664 26.833", "Si 1.933 1.112 27.616", "Si 1.934 1.115 29.973", "Si 3.858 2.215 30.778", "Si 5.783 1.108 18.183", "Si 5.783 1.108 20.540", "Si 0.008 2.219 21.327", "Si 0.008 2.218 23.684", "Si 1.933 3.331 24.468", "Si 1.934 3.331 26.824", "Si 3.858 4.439 27.613", "Si 3.858 4.434 29.971", "Si -1.916 5.557 30.737", "Si 3.858 4.442 18.184", "Si 3.858 4.442 20.542", "Si -1.917 5.554 21.328", "Si -1.916 5.554 23.686", "Si 0.008 6.665 24.474", "Si 0.009 6.664 26.833", "Si 5.783 1.112 27.616", "Si 5.783 1.115 29.973", "Si 0.008 2.215 30.778", "Si 1.934 5.545 33.088", "Si -3.841 6.654 33.871", "Si 3.858 6.484 36.221", "Si 1.932 1.087 36.908", "Si 3.859 2.236 33.144", "Si -1.916 3.351 33.924", "Si -1.914 3.392 36.276", "Si 0.010 4.307 37.333", "Si -1.916 5.545 33.088", "Si 0.008 6.654 33.871", "Si 0.009 6.484 36.221", "Si 5.782 1.087 36.908", "Si 0.009 2.235 33.144", "Si 1.933 3.351 33.924", "Si 1.936 3.392 36.276", "Si 3.860 4.307 37.333", "Zr 3.857 0.123 38.974", "Zr 1.938 1.122 41.672", "Zr 1.938 4.484 42.959", "Zr 3.860 3.481 40.190", "Si 0.013 5.900 41.677", "Si 1.934 2.015 39.091", "Si 1.937 5.357 40.244", "Si 3.862 2.602 42.882", "Zr 3.863 0.120 44.320", "Si 1.939 2.023 44.358", "Zr 0.008 0.124 38.974", "Zr 5.788 1.122 41.672", "Zr -1.911 4.484 42.959", "Zr 0.011 3.480 40.190", "Si 3.863 5.900 41.677", "Si 5.784 2.015 39.091", "Si -1.913 5.357 40.244", "Si 0.012 2.602 42.882", "Zr 0.014 0.120 44.320", "Si 5.789 2.023 44.358", "Zr 1.936 1.159 47.001", "Zr 1.937 4.498 48.326", "Zr 3.864 3.459 45.633", "Si 0.011 5.931 47.038", "Si 1.940 5.353 45.606", "Si 3.861 2.598 48.275", "Zr 3.861 0.128 49.691", "Zr 1.938 1.181 52.355", "Zr 1.938 4.515 53.685", "Zr 3.864 3.480 50.981", "Si 0.013 5.950 52.400", "Si 1.939 2.020 49.721", "Si 1.937 5.366 50.977", "Si 3.863 2.616 53.641", "Zr 5.785 1.159 47.001", "Zr -1.913 4.498 48.326", "Zr 0.015 3.459 45.633", "Si 3.861 5.931 47.038", "Si -1.910 5.352 45.606", "Si 0.011 2.598 48.275", "Zr 0.012 0.128 49.691", "Zr 5.788 1.181 52.355", "Zr -1.912 4.515 53.685", "Zr 0.015 3.480 50.981", "Si 3.863 5.950 52.400", "Si 5.789 2.020 49.721", "Si -1.913 5.366 50.977", "Si 0.013 2.616 53.641"], "doped": ["Si -1.916 3.331 7.861", "Si 0.009 4.442 8.621", "Si 0.010 4.439 10.976", "Si 1.934 5.550 11.764", "Si 1.934 5.547 14.121", "Si -3.840 6.658 14.906", "Si -3.840 6.655 17.263", "Si -3.841 6.665 7.861", "Si 1.933 1.108 8.621", "Si 1.934 1.105 10.977", "Si 3.859 2.216 11.765", "Si 3.859 2.213 14.123", "Si -1.915 3.325 14.909", "Si -1.915 3.322 17.267", "Si 1.933 3.331 7.861", "Si 3.858 4.442 8.621", "Si 3.859 4.439 10.977", "Si -1.916 5.550 11.764", "Si -1.915 5.547 14.121", "Si 0.009 6.658 14.909", "Si 0.010 6.655 17.267", "Si 0.009 6.665 7.861", "Si 5.783 1.108 8.621", "Si 5.784 1.105 10.977", "Si 0.009 2.216 11.764", "Si 0.010 2.214 14.122", "Si 1.934 3.325 14.909", "Si 1.934 3.322 17.268", "H -1.916 3.331 6.366", "H -3.841 6.665 6.366", "H 1.933 3.331 6.366", "H 0.009 6.665 6.366", "Si 1.933 1.099 18.051", "Si 1.934 1.095 20.409", "Si 3.860 2.206 21.188", "Si 3.861 2.203 23.542", "Si -1.919 3.313 24.335", "Si -1.921 3.309 26.690", "Si 0.012 4.417 27.442", "Si 0.013 4.409 29.781", "Si 1.908 5.525 30.593", "Si 0.009 4.433 18.057", "Si 0.010 4.430 20.416", "Si 1.936 5.543 21.202", "Si 1.937 5.540 23.561", "Si -3.839 6.650 24.358", "Si -3.838 6.647 26.722", "Si 1.937 1.096 27.504", "Si 1.937 1.099 29.870", "Si 3.861 2.197 30.686", "Si 5.785 1.099 18.051", "Si 5.787 1.095 20.408", "Si 0.010 2.206 21.200", "Si 0.011 2.202 23.560", "Si 1.941 3.313 24.334", "Si 1.945 3.308 26.689", "Si 3.861 4.418 27.500", "Si 3.862 4.415 29.866", "Si -1.883 5.524 30.593", "Si 3.859 4.434 18.053", "Si 3.860 4.432 20.412", "Si -1.916 5.543 21.202", "Si -1.915 5.541 23.561", "Si 0.011 6.655 24.345", "Si 0.012 6.654 26.705", "Si 5.784 1.097 27.504", "Si 5.786 1.100 29.869", "Si 0.011 2.224 30.656", "Si 1.911 5.516 32.940", "Si -3.834 6.637 33.549", "In 3.855 6.333 36.022", "Si 1.971 1.113 36.925", "Si 3.860 2.218 33.065", "Si -1.923 3.342 33.863", "Si -1.948 3.382 36.247", "Si 0.009 4.296 37.287", "Si -1.883 5.512 32.940", "Si 0.013 6.634 33.804", "Si 0.006 6.504 36.193", "Si 5.745 1.112 36.924", "Si 0.012 2.256 33.027", "Si 1.945 3.345 33.862", "Si 1.963 3.383 36.246", "Si 3.861 4.159 37.466", "Zr 3.858 0.112 38.946", "Zr 1.930 1.123 41.669", "Zr 1.931 4.493 42.953", "Zr 3.858 3.467 40.231", "Si 0.007 5.899 41.653", "Si 1.951 2.016 39.088", "Si 1.942 5.355 40.221", "Si 3.856 2.603 42.884", "Zr 3.861 0.114 44.311", "Si 1.932 2.025 44.358", "Zr 0.007 0.113 38.912", "Zr 5.776 1.125 41.665", "Zr -1.921 4.492 42.952", "Zr 0.007 3.479 40.178", "Si 3.855 5.910 41.653", "Si 5.767 2.020 39.084", "Si -1.923 5.357 40.224", "Si 0.006 2.609 42.867", "Zr 0.011 0.116 44.314", "Si 5.784 2.024 44.356", "Zr 1.932 1.160 46.996", "Zr 1.934 4.498 48.322", "Zr 3.859 3.460 45.635", "Si 0.008 5.932 47.032", "Si 1.935 5.353 45.602", "Si 3.859 2.598 48.274", "Zr 3.860 0.127 49.691", "Zr 1.938 1.181 52.355", "Zr 1.938 4.515 53.685", "Zr 3.861 3.481 50.979", "Si 0.013 5.950 52.400", "Si 1.937 2.020 49.721", "Si 1.935 5.367 50.976", "Si 3.863 2.616 53.641", "Zr 5.783 1.160 46.996", "Zr -1.915 4.498 48.323", "Zr 0.009 3.460 45.633", "Si 3.858 5.932 47.034", "Si -1.915 5.353 45.602", "Si 0.010 2.598 48.273", "Zr 0.010 0.128 49.691", "Zr 5.788 1.181 52.355", "Zr -1.912 4.515 53.685", "Zr 0.012 3.481 50.979", "Si 3.863 5.950 52.400", "Si 5.787 2.020 49.721", "Si -1.914 5.367 50.975", "Si 0.013 2.616 53.641"]}, "notes_on_the_results": {"warnings": ["In r²SCAN the fit leaves ZrSi under a mean pressure of 3.9 GPa, which can move a misfitting dopant's energy there by tenths of an eV from a relaxed film's."]}, "run_times": ["r²SCAN relaxation in our DFT code, 21 runs (132 atoms): 100 to 224 s each on 16 vCPUs (AMD EPYC).", "search of the dopant's sites with the learned potential PET-MAD (132 atoms): 369 s on 16 vCPUs (AMD EPYC).", "r²SCAN single point in our DFT code, 24 runs (2 to 132 atoms): 3 to 345 s each on 16 vCPUs (AMD EPYC).", "HSE06 single point in our DFT code, 10 runs (132 atoms): 151 to 341 s each on 32 vCPUs (AMD EPYC).", "r²SCAN relaxation in our DFT code, 4 runs (528 atoms): 525 to 631 s each on 60 vCPUs (AMD EPYC, Intel Xeon).", "r²SCAN single point in our DFT code, 4 runs (528 atoms): 423 to 950 s each on 60 vCPUs (Intel Xeon).", "r²SCAN band edges of a bulk crystal in our DFT code, 2 runs (2 atoms): 5 s each on 16 vCPUs (AMD EPYC).", "HSE06 band edges of a bulk crystal in our DFT code (2 atoms): 7 s on 16 vCPUs (AMD EPYC)."]}